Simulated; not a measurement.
{"formula": "Sc3Ir2Zn", "space_group": "Cmmm", "property": "relaxed structure and formation energy", "method": {"name": "r²SCAN", "program": "dft", "known_error": "On alloys and other crystals with few anions or none in our tests, it missed measured formation enthalpies by 0.05 eV per atom and volumes by 1.5% on average. Its competing phases and elements may have used any of our builds. Put on one zero, their energies agreed within 0.13 meV per atom in nine of ten, but about one magnetic run in fifty ended in another state."}, "notes": ["A learned potential took the relaxation's first steps, and DFT finished it. No distortion of lower symmetry was looked for, except any that an order of spins or orbitals brings, so the crystal may be unstable against one.", "The values with spin–orbit coupling rest on a further run, with no atom moved. All the others leave it out.", "The hull is built from a list of measured and predicted phases of these elements, in the same method. Most of those were relaxed by a learned potential and then loosely by DFT, which in a few left the potential's cell as it was.", "In our tests the cohesive energies of 22 transition metals missed by 0.4 eV per atom on average, and a compound carries its elements' errors in proportion.", "The states at the Fermi level are averaged over about 0.1 eV.", "A label such as Sc1 counts that element's sites, in the structure's order.", "The formation energy is relative to hcp Sc (ferromagnetic in r²SCAN, unlike the real metal; the moments lower that metal by about 40 meV per Sc atom), fcc Ir and hcp Zn.", "Our list of phases has no other structure of this formula, so none was compared."], "values": {"formation_energy_eV_per_atom": -0.897, "energy_above_hull_meV_per_atom": 11, "cohesive_energy_eV_per_atom": 5.53, "band_gap_eV": 0.0, "states_at_fermi_level_per_eV_per_atom": 0.52, "unenhanced_sommerfeld_coefficient_mJ_per_K2_per_mol_of_atoms": 1.22, "density_g_per_cm3": 9.48, "volume_Å3_per_atom": 17.06, "magnetic_order": "none", "formation_energy_with_spin_orbit_eV_per_atom": -0.887, "band_gap_with_spin_orbit_eV": 0.0, "states_at_fermi_level_with_spin_orbit_per_eV_per_atom": 0.47, "dimensions_of_bonding": 3, "is_polar": false, "nearest_neighbours_Å": {"Sc–Ir": 2.78, "Sc–Zn": 2.81}, "neighbours": {"Sc1": "4 Ir at 2.79 Å, 4 Zn at 2.81 Å and 6 Sc (2 at 3.19 and 4 at 3.31 Å)", "Sc2": "6 Ir (2 at 2.78 and 4 at 2.81 Å), 2 Zn at 2.85 Å and 6 Sc (2 at 3.19, 2 at 3.20 and 2 at 3.31 Å)", "Ir": "8 Sc (2 at 2.78, 2 at 2.79 and 4 at 2.81 Å), 2 Ir at 3.19 Å and 2 Zn at 3.26 Å", "Zn": "8 Sc (4 at 2.81 and 4 at 2.85 Å), 2 Zn at 3.19 Å and 4 Ir at 3.26 Å"}, "lowest_mixture_of_other_formulas": [{"formula": "Sc4Ir3Zn", "space_group": "R-3m", "share_of_atoms": 0.857, "formation_energy_eV_per_atom": -0.968, "structure_is_by_analogy": true}, {"formula": "Sc6IrZn5", "space_group": "Cmmm", "share_of_atoms": 0.143, "formation_energy_eV_per_atom": -0.55, "structure_is_from": "Alexandria"}], "energy_above_that_mixture_meV_per_atom": 11}, "structure": {"cell": {"a": 4.626, "b": 13.883, "c": 3.188}, "sites": [["Sc", "2a", 0, 0, 0], ["Sc", "4i", 0, 0.3295, 0], ["Ir", "4j", 0, 0.1652, 0.5], ["Zn", "2c", 0.5, 0, 0.5]], "relaxed_in": "r²SCAN", "before_relaxation": {"source": "a guess, made by putting other elements into another crystal's structure, and relaxing or resizing it with learned potentials", "space_group": "Cmmm", "cell": {"a": 4.644, "b": 13.907, "c": 3.18}, "sites": [["Sc", "2a", 0, 0, 0], ["Sc", "4i", 0, 0.3296, 0], ["Ir", "4j", 0, 0.1646, 0.5], ["Zn", "2c", 0.5, 0, 0.5]]}}, "notes_on_the_results": {"notes": ["The relaxed crystal is itself among the listed phases, one built by analogy with a form of Sc₃Ir₂Cu.", "No lower state came from starting with parallel spins."]}, "run_times": {"relaxation_and_ground_state": ["The learned potential PET-MAD, first guess at the structure, which DFT may not use (6 atoms): 11 s on 4 vCPUs (Intel Xeon).", "r²SCAN single point, 5 runs (6 atoms): from 7 s (105 k-points, spin-polarised) to 17 s (864 k-points) on 4 vCPUs (AMD EPYC), summing to 57 s.", "r²SCAN relaxation (6 atoms, 360 k-points, 4 steps): 11 s on 4 vCPUs (AMD EPYC).", "r²SCAN relaxation (6 atoms, 864 k-points, 4 steps): 9 s on 16 vCPUs (AMD EPYC).", "r²SCAN single point with band energies (6 atoms, 432 k-points, bands at 358 k-points): 10 s on 16 vCPUs (AMD EPYC).", "r²SCAN single point with density of states (6 atoms, 243 k-points, 1,944-point k-mesh for the density of states): 13 s on 4 vCPUs (AMD EPYC).", "r²SCAN+SOC single point with density of states (6 atoms, 243 k-points, 1,944-point k-mesh for the density of states): 18 s on 16 vCPUs (AMD EPYC).", "Together these used 16 vCPU-minutes."]}}